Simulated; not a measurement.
{"formula": "Ba2Au6ZnGa", "space_group": "R-3m", "property": "Mössbauer parameters", "of": {"nucleus": "197Au"}, "method": {"name": "r²SCAN", "program": "our DFT code", "known_error": "Those of linear gold(I) were 11 to 38% too small, and those of square-planar gold(III) up to 1.9 mm/s off, most of all where the measured one is near zero."}, "notes": ["Spin–orbit coupling is left out, which can move the gradients at and beside Au. In our tests it moved some heavy elements' by next to nothing, and Bi's in Bi₂Se₃ by over half.", "The line was fitted to shifts from −1.47 to +2.45 mm/s, so one outside that range may be further off."], "values": {"sites": {"Au": {"isomer_shift_mm_per_s": null, "quadrupole_splitting_mm_per_s": -2.52, "Vzz_1e21_V_per_m2": -23.2, "asymmetry": 0.39, "Vzz_axis": "towards a neighbouring Ga"}}}, "structure": {"cell": {"a": 6.894, "c": 17.757}, "sites": [["Ba", "6c", 0, 0, 0.2826], ["Au", "18h", 0.1391, 0.8609, 0.1105], ["Zn", "3a", 0, 0, 0], ["Ga", "3b", 0, 0, 0.5]], "relaxed_in": "r²SCAN", "starting_structure": "a calculated one from the Alexandria database"}, "ground_state": {"method": "r²SCAN", "program": "our DFT code", "energy_above_hull_meV_per_atom": 51, "magnetic_order": "none"}, "repeats": [{"of": "a Mössbauer calculation", "report": ["Where the record gives no value, any figure that this repeat has for it isn't a value either.", "Mössbauer parameters of ¹⁹⁷Au, by VASP in r²SCAN, for the crystal at rest and without moments. Every atom is held where it was in our DFT code's calculation of the quadrupole splitting.", "Au: quadrupole splitting −2.95 mm/s, from Vzz = −27.4 towards a neighbouring Ga and η = 0.30.", "The isomer shift isn't repeated, since VASP gives no density at a nucleus.", "Vzz is in 10²¹ V/m², and the splitting is for Q = +547 mb.", "Spin–orbit coupling is left out, which can move the gradients at and beside Au.", "The number of sites follows from the structure, which the repeat holds, so it isn't checked.", "In our repeats of about 150 crystals, VASP's gradients of over 10²¹ V/m² at Os to Hg differed in size from those of our DFT code by a median 19%, and were the larger four times in five."]}], "notes_on_the_results": {"notes": ["The parameters are for atoms at rest. Velocities are for the γ ray of 77.3 keV. The splitting has the sign of eQVzz, for the ground level's tabulated quadrupole moment Q of +547 mb (Stone, IAEA, INDC(NDS)-0833, 2021).", "At Au the isomer shift comes out as +4.28 mm/s.", "By Löwdin's projections in our DFT code, Au's d orbitals hold 9.73 electrons, and dxy + dx²−y² − (dxz + dyz)/2 − dz² is +0.07, with z along the axis of Vzz. These counts move charge from anions to cations, so they compare only between sites with like neighbours, and to about 0.03 electron. A positive imbalance makes Vzz more positive, but uneven p orbitals, which aren't counted, often outweigh it.", "The isomer shift is against a source in Pt, from the density at the nucleus by a straight line that is fitted to the measured shifts of 12 sites. It misses those by nearly a fifth of their range, so the shift isn't given as a value."]}, "run_times": {"this_property": ["Our DFT code, r²SCAN single point with electric field gradients (10 atoms, 12×12×12 k-mesh): 72 s on 4 vCPUs (Intel Xeon).", "Our DFT code, r²SCAN single point with electric field gradients on a coarser k-mesh as a check (10 atoms, 9×9×9 k-mesh): 31 s on 4 vCPUs (Intel Xeon).", "Our DFT code, r²SCAN single point (10 atoms, 7×7×7 k-mesh): 30 s on 4 vCPUs (AMD EPYC).", "Together these used 8.9 vCPU-minutes."]}}